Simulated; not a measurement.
{"material": "amorphous SiO₂", "defect": "interstitial Mg", "method": "These results are calculated by density functional theory, in the hybrid HSE06 unless a key names another functional. The film is modelled by 6 periodic cells, with no surface, which were chosen from 12 for a low energy, a wide gap and few dangling bonds. First the learned potential PET-MAD-S 1.6 quenched them from the melt at about 80 K/ps, with springs to keep hot anions from pairing. r²SCAN then aged each by keeping whichever of over 100 local disturbances lowered it, and r²SCAN+rVV10 relaxed it to zero stress. Plain r²SCAN then relaxed its atoms once more. Each site is a random hollow of a cell. The film only relaxes about the defect, and isn't melted or annealed with it, so an impurity that was there during growth may be bonded otherwise. The search can move the defect by a bond or more, and to another place at each charge. Our plane-wave PAW DFT code relaxed each charge at fixed volume and spin, first in r²SCAN (500 eV) from distorted starts and from the neighbouring charges' structures, and then in HSE06 (450 eV) from the best of those, at the k-point (¼, ¼, ¼), with Γ too for the band edges. Spin–orbit coupling and zero-point motion are left out. Charged cells have Kumagai and Oba's correction, and vertical levels that of Gake et al., both in our own code, with the film's dielectric constants from perturbation theory in r²SCAN, at Γ in one to three of its cells.", "known_error": "In our tests, mostly on vacancies, H and main-group guests in oxides and nitrides, a site's thermodynamic level in HSE06 moved by 0.05 eV in VASP at the same structures (root mean square), by 0.2 in a cell four times as large, and by 0.2 with 60% more starts, which moved a mean of six sites by 0.1. Most hardly moved, and a few by 1 eV or more. Those starts moved HSE06's vertical levels by 0.4 eV, and formation energies in both HSE06 and r²SCAN by 0.2, apart from two sites in Si₃N₄. Where we compared them, HSE06's gaps of such cells lay from about 1.5 eV under measured ones (SiO₂ and AlN) to about 1 over (Nb₂O₅), so whether a level near an edge is in a real film's gap isn't settled.", "check_against_measurements": "In HSE06, eleven vertical levels in amorphous oxides were 0.9 eV from measured absorption, photoemission and detrapping energies (root mean square), which misses our bar of 0.6, though an absorption also has the attraction that these leave out. The error in a change was 1.2 eV, against 2.1 for predicting none. HSE06's thermodynamic levels in two silicate glasses failed against redox potentials in melts: under 80% of pairs were in order, and changes were worse than predicting none. A melt compensates each charge and these cells don't, and the errors follow the defect's charge, by about 1 eV for each unit.", "warnings": ["Some of these results are doubtful; see the notes after them."], "definitions": "A level is the Fermi level at which two relaxed charges are equal in energy, whatever barrier lies between them. A vertical level keeps the atoms of its first charge, and has no attraction between electron and hole. Each method's edges are its own highest filled and lowest empty levels of the same cell with nothing added. They can be tail states, and they and the film's own traps can lie on the miscoordinated atoms that a fast quench leaves. U is the level at which a charge gains an electron less that at which it loses one. It is given only at sites where every carrier is on or beside the defect, and the spin on the Mg changes in both steps with no bond between anions made or broken, so its mean needn't be the difference of the mean levels. A carrier counts as spread if under about half of it lies in a sphere of 15 atoms' volume. So small a cell can't hold a shallow, hydrogen-like state. A state with no unpaired electron is spin-restricted. Each method has its own state of each charge, which is the lowest that it found, except that one with a spread carrier has to be 0.7 eV lower to count, and one with a carrier trapped elsewhere 0.5 eV. Charges that weren't tried can be lower, as the film itself can trap further carriers. A bond is any contact within 0.45 Å of the covalent radii's sum that no third atom bridges at over 80°. Formation energies have the Fermi level at the method's own valence edge, and exchange atoms with hcp Mg. They leave out what the glass itself gained, where undoing the defect shows a gain. If the Mg held all the change, its formal valence would be the charge. An atom's spin or share is that in its Voronoi cell.", "charges_tried": ["+2", "+1", "0"], "site": "5 of 6", "place_angstrom": [10.16, 6.12, 2.13], "the_host_cells_atoms_by_number_of_bonds_in_r2scan": {"O": {"2": 72}, "Si": {"4": 36}}, "structure_before_relaxing_made_from_the_r2scan_host": {"lattice_angstrom": [[11.877, -0.06, -0.297], [-0.068, 11.385, -0.465], [-0.317, -0.476, 11.243]], "positions_angstrom": {"O1": [5.76, 6.25, 10.24], "O2": [6.48, -0.36, 7.38], "O3": [9.84, 4.15, 0.96], "O4": [4.8, 6.81, 7.69], "O5": [5.25, 3.54, -0.12], "O6": [11.4, 9.49, 7.95], "O7": [1.22, 1.02, 10.57], "O8": [0.94, 4.47, 8.99], "O9": [3.06, 2.71, 9.34], "O10": [4.76, 6.53, 3.7], "O11": [6.75, 5.13, 1.15], "O12": [8.39, 1.08, 6.36], "O13": [3.46, 5.29, 9.33], "O14": [11.2, 0.19, 5.59], "O15": [4.84, 10.05, 8.8], "O16": [8.43, 9.53, -0.23], "O17": [0.31, 7.93, 6.27], "O18": [10.52, 5.15, 7.31], "O19": [1.69, 4.62, 3.09], "O20": [1.73, 10.85, 5.32], "O21": [11.64, 9.66, 3.37], "O22": [7.74, 4.56, 10.16], "O23": [7.79, 10.16, 4.8], "O24": [3.38, 1.71, 6.04], "O25": [1.14, 8.69, 1.66], "O26": [3.09, -0.08, 7.99], "O27": [7.16, 10.96, 9.42], "O28": [11.54, 10.78, 1.01], "O29": [11.13, 3.67, 3.34], "O30": [5.88, 9.14, 3.41], "O31": [1.48, 3.14, 5.09], "O32": [8.21, 7.13, 0.59], "O33": [2.55, 6.49, 1.58], "O34": [5.38, 1.32, 9.15], "O35": [4.0, 4.14, 4.92], "O36": [0.9, 0.68, 3.74], "O37": [10.39, 8.42, 1.27], "O38": [9.08, 2.22, 2.79], "O39": [0.43, 2.06, 1.6], "O40": [10.5, 5.2, 9.89], "O41": [5.85, 4.47, 8.34], "O42": [8.43, 3.48, 5.41], "O43": [0.14, 6.98, 8.76], "O44": [8.76, 6.06, 5.4], "O45": [2.18, 11.55, 1.0], "O46": [9.72, 10.61, 9.69], "O47": [0.37, 5.49, 5.24], "O48": [2.37, 10.06, 9.78], "O49": [11.27, 2.87, 10.47], "O50": [2.61, 6.65, 6.09], "O51": [4.87, 4.12, 2.52], "O52": [2.78, 4.05, 7.15], "O53": [8.74, 4.79, 3.16], "O54": [9.83, 7.63, 7.18], "O55": [2.08, 3.88, 0.6], "O56": [8.58, 0.67, 0.89], "O57": [3.46, 8.61, 2.96], "O58": [8.94, 10.24, 7.17], "O59": [8.21, 9.15, 2.38], "O60": [2.93, 8.65, 7.65], "O61": [7.23, 0.16, 3.11], "O62": [4.5, 8.36, 5.51], "O63": [6.49, 4.88, 4.53], "O64": [12.04, 5.45, 0.88], "O65": [10.86, 0.6, 8.24], "O66": [10.53, 2.55, 6.63], "O67": [8.22, 3.13, 7.99], "O68": [8.02, 5.79, 7.86], "O69": [1.38, 7.4, 3.87], "O70": [1.12, 1.52, 7.31], "O71": [4.06, 1.26, -0.15], "O72": [6.72, 2.42, 1.75], "Si73": [2.38, 0.64, 6.76], "Si74": [1.17, 6.89, 5.38], "Si75": [8.08, 4.83, 4.62], "Si76": [5.0, 4.93, 3.92], "Si77": [8.91, 2.57, 6.63], "Si78": [0.38, 11.02, 4.43], "Si79": [1.68, 5.13, 1.58], "Si80": [2.34, -0.01, 11.17], "Si81": [4.96, 5.73, 8.9], "Si82": [11.41, 1.22, 6.86], "Si83": [0.97, 2.71, 0.21], "Si84": [2.16, 7.78, 2.51], "Si85": [0.64, 4.23, 4.26], "Si86": [2.52, 4.12, 8.73], "Si87": [3.27, 9.99, 8.44], "Si88": [7.87, 1.35, 2.16], "Si89": [11.62, 9.34, 1.76], "Si90": [11.41, 7.98, 7.39], "Si91": [5.91, 3.77, 1.33], "Si92": [10.19, 10.55, 8.15], "Si93": [8.62, 11.03, -0.79], "Si94": [7.47, 4.44, 8.57], "Si95": [5.99, -0.18, 8.91], "Si96": [4.7, 8.15, 3.91], "Si97": [9.28, 6.15, 6.92], "Si98": [3.75, 7.59, 6.74], "Si99": [-0.37, 5.43, 8.9], "Si100": [9.73, 3.69, 2.53], "Si101": [0.83, 0.6, 2.14], "Si102": [4.27, 1.99, 10.14], "Si103": [7.25, 6.03, -0.09], "Si104": [7.87, 10.96, 6.2], "Si105": [8.8, 8.56, 1.0], "Si106": [10.65, 4.21, 11.17], "Si107": [7.23, 10.04, 3.3], "Si108": [2.95, 3.27, 5.77], "Mg109": [10.16, 6.12, 2.13]}}, "gap_in_hse06_ev": 7.45, "gap_in_r2scan_ev": 6.3, "levels": [{"charges": "+2/+1", "above_valence_edge_in_hse06_ev": 4.43, "below_conduction_edge_in_hse06_ev": 3.02, "above_valence_edge_in_r2scan_ev": 3.55}, {"charges": "+1/0", "above_valence_edge_in_hse06_ev": 5.2, "below_conduction_edge_in_hse06_ev": 2.25, "above_valence_edge_in_r2scan_ev": 4.3, "notes_on_hse06": ["Here a carrier lies mainly on the film's atoms beyond the defect's first neighbours at charge 0, in a trap that the film has anyway or that the defect made."]}], "vertical_levels": [{"from_charge": "+2", "to_charge": "+1", "above_valence_edge_in_hse06_ev": 5.51, "below_conduction_edge_in_hse06_ev": 1.94}, {"from_charge": "+1", "to_charge": "+2", "above_valence_edge_in_hse06_ev": 3.07, "below_conduction_edge_in_hse06_ev": 4.38}, {"from_charge": "+1", "to_charge": "0", "above_valence_edge_in_hse06_ev": 6.65, "below_conduction_edge_in_hse06_ev": 0.8}], "states_in_hse06": [{"charge": "+2", "unpaired_electrons": 0, "lowest_of_the_charges_tried_at_fermi_levels": "below 4.43 eV", "formation_energy_in_r2scan_ev": -5.79, "correction_included_in_hse06_ev": 2.04, "bonds_of_the_added_Mg": "O at 2.00, O at 2.03, O at 2.18, O at 2.23 Å", "other_minima": [{"uncorrected_energy_over_this_in_hse06_ev": 0.26, "unpaired_electrons": 0}], "unpaired_electrons_tried_in_either_method": [0], "starts": {"HSE06": 2, "r²SCAN": 9}, "largest_force_ev_per_angstrom": 0.01, "relaxed_positions_of_atoms_that_moved_over_0.15_angstrom": {"O12": [8.35, 1.19, 6.21], "O16": [8.36, 9.59, -0.1], "O42": [8.58, 3.8, 5.57], "O44": [8.69, 6.35, 5.38], "O53": [8.86, 4.93, 3.2], "O58": [8.99, 10.2, 6.97], "O59": [8.24, 9.05, 2.5], "Si75": [8.1, 4.98, 4.59], "Si104": [7.85, 11.1, 6.16], "Mg109": [8.98, 8.56, 5.55]}}, {"charge": "+1", "unpaired_electrons": 1, "carriers": "on or beside the defect", "lowest_of_the_charges_tried_at_fermi_levels": "above 4.43 eV and below 5.20 eV", "formation_energy_in_r2scan_ev": -2.24, "correction_included_in_hse06_ev": 0.57, "bonds_of_the_added_Mg": "O at 2.25, O at 2.26, O at 2.45 Å", "atoms_with_most_spin": [{"atom": "Mg109", "spin": 0.6}], "other_minima": [{"uncorrected_energy_over_this_in_hse06_ev": 0.09, "unpaired_electrons": 1}], "unpaired_electrons_tried_in_either_method": [1], "starts": {"HSE06": 2, "r²SCAN": 19}, "largest_force_ev_per_angstrom": 0.015, "relaxed_positions_of_atoms_that_moved_over_0.15_angstrom": {"O54": [9.86, 7.58, 6.98], "Mg109": [9.36, 8.17, 4.86]}}, {"charge": "0", "unpaired_electrons": 0, "carriers": "some trapped elsewhere in the film", "lowest_of_the_charges_tried_at_fermi_levels": "above 5.20 eV", "formation_energy_in_r2scan_ev": 2.06, "bonds_of_the_added_Mg": "O at 1.84, O at 2.00, O at 2.08, O at 2.25 Å", "shortest_new_or_shortened_unbridged_contacts_between_the_films_cations": ["Si75–Si97 at 2.36 Å"], "trapped_pairs": [{"what": "a pair of electrons", "mainly_on": [{"atom": "Si97", "share": 0.31, "from_the_added_atom_angstrom": 2.9, "bonds": "O at 1.65, O at 1.66, O at 1.74, Si at 2.36 Å"}, {"atom": "O44", "share": 0.26, "from_the_added_atom_angstrom": 1.8, "bonds": "Si at 1.66, Mg at 1.84 Å"}, {"atom": "O42", "share": 0.14, "from_the_added_atom_angstrom": 4.7, "bonds": "Si at 1.56, Si at 1.80 Å"}, {"atom": "Si75", "share": 0.11, "from_the_added_atom_angstrom": 3.2, "bonds": "O at 1.66, O at 1.66, O at 1.69, O at 1.80, Si at 2.36 Å"}]}], "other_minima": [{"uncorrected_energy_over_this_in_hse06_ev": 0.51, "unpaired_electrons": 0, "carriers": "on or beside the defect"}, {"uncorrected_energy_over_this_in_hse06_ev": 0.64, "unpaired_electrons": 0, "carriers": "on or beside the defect"}], "unpaired_electrons_tried_in_either_method": [0, 2], "starts": {"HSE06": 3, "r²SCAN": 28}, "largest_force_ev_per_angstrom": 0.029, "relaxed_positions_of_atoms_that_moved_over_0.15_angstrom": {"O3": [9.81, 4.3, 1.08], "O6": [11.23, 9.39, 7.83], "O8": [1.04, 4.57, 9.15], "O17": [0.47, 7.92, 6.27], "O18": [10.72, 5.02, 7.37], "O38": [8.99, 2.4, 2.81], "O41": [5.98, 4.54, 8.29], "O44": [7.71, 6.89, 4.89], "O53": [8.9, 5.07, 3.36], "O54": [9.91, 7.44, 6.77], "O58": [8.82, 10.11, 7.04], "O63": [6.52, 4.72, 4.49], "O65": [10.7, 0.53, 8.12], "O66": [10.47, 2.48, 6.51], "O68": [8.28, 5.75, 7.86], "Si75": [8.08, 5.28, 4.79], "Si97": [9.43, 5.77, 6.67], "Si100": [9.69, 3.87, 2.67], "Mg109": [8.51, 8.35, 5.67]}}], "notes_on_the_results": {"warnings": ["HSE06 often shares a hole between two O in silica, as at five of our six sites of Al there, where spin resonance finds it on one."]}}